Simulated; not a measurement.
{"formula": "Sr3LaFe2Ta2O12", "space_group": "P1", "property": "relaxed structure and formation energy", "method": {"name": "r²SCAN+U (U = 2.5 eV on Fe)", "program": "dft", "known_error": "On oxides and halides with a U in our tests, it missed measured formation enthalpies by 0.03 eV per atom and volumes by 1% on average. Its competing phases and elements may have used any of our builds. Put on one zero, their energies agreed within 0.13 meV per atom in nine of ten, but about one magnetic run in fifty ended in another state."}, "notes": ["A learned potential took the relaxation's first steps, and DFT finished it. No distortion of lower symmetry was looked for, except any that an order of spins or orbitals brings, so the crystal may be unstable against one.", "The values with spin–orbit coupling rest on a further run, with no atom moved and the spins started along c. All the others leave it out.", "The hull is built from a list of measured and predicted phases of these elements, in the same method. Most of those were relaxed by a learned potential and then loosely by DFT, which in a few left the potential's cell as it was.", "The energies of the metals with a U, and of O₂, F₂ and Cl₂, each have a shift that is fitted to measured formation enthalpies.", "A label such as Sr1 counts that element's sites, in the structure's order.", "Our list of phases has no other structure of this formula, so none was compared.", "In our tests on oxides, the gap in r²SCAN with a U missed measured ones by 0.5 eV on average, and was about as often too wide as too narrow.", "r²SCAN+U can choose the wrong magnetic order, or give one to a crystal that really has none."], "caution": "Some of these results are doubtful; see the notes after them.", "values": {"formation_energy_eV_per_atom": -3.086, "energy_above_hull_meV_per_atom": 5, "band_gap_eV": 0.63, "density_g_per_cm3": 6.95, "volume_Å3_per_atom": 12.75, "magnetic_order": "antiferromagnetic", "kind_of_order_is_decided_in_this_method": true, "net_moment_μB_per_formula_unit": 0.0, "formation_energy_with_spin_orbit_eV_per_atom": -3.085, "band_gap_with_spin_orbit_eV": 0.62, "dimensions_of_bonding": 3, "is_polar": true, "nearest_neighbours_Å": {"Ta–O": 1.93, "Fe–O": 2.02, "La–O": 2.42, "Sr–O": 2.5}, "neighbours": {"Sr1 and Sr3": "12 O at 2.50 to 3.28 Å [distorted SrO₁₂ cuboctahedron]", "Sr2": "10 O at 2.51 to 3.15 Å [2 more O at 3.30 to 3.39 Å]", "La": "12 O at 2.42 to 3.29 Å [distorted LaO₁₂ cuboctahedron]", "Fe1": "6 O at 2.02 to 2.08 Å [FeO₆ octahedron, angles 86 to 93°]", "Fe2": "6 O at 2.07 to 2.14 Å [FeO₆ octahedron]", "Ta1 and Ta2": "6 O at 1.93 to 2.06 Å [TaO₆ octahedron, angles 86 to 93°]", "O1, O5, O8, O9 and O11": "1 Fe at 2.04 to 2.14 Å, 1 Ta at 1.95 to 2.06 Å (Fe–O–Ta 153 to 159°), 1 La at 2.42 to 2.69 Å and 2 Sr at 2.50 to 3.01 Å", "O2 and O3": "1 Ta at 1.96 to 1.98 Å, 1 Fe at 2.02 to 2.07 Å (Ta–O–Fe 159 to 163°) and 3 Sr at 2.51 to 2.86 Å", "O4": "1 Ta at 2.02 Å, 1 Fe at 2.04 Å (Ta–O–Fe 162°), 2 Sr at 2.57 and 2.72 Å and 1 La at 2.85 Å", "O6": "1 Ta at 1.97 Å, 1 Fe at 2.12 Å (Ta–O–Fe 160°), 2 Sr at 2.52 and 3.15 Å and 2 La at 2.53 and 3.17 Å", "O7": "1 Ta at 1.93 Å, 1 Fe at 2.11 Å (Ta–O–Fe 159°) and 4 Sr (2 at 2.51 to 2.65 and 2 at 3.04 to 3.15 Å)", "O10": "1 Ta at 2.02 Å, 1 Fe at 2.02 Å (Ta–O–Fe 162°), 2 Sr at 2.60 and 2.92 Å and 1 La at 2.67 Å", "O12": "1 Ta at 1.98 Å, 1 Fe at 2.05 Å (Ta–O–Fe 161°) and 4 Sr at 2.52 to 3.13 Å"}, "shortest_distances_of_other_pairs_Å": {"La–Fe": 3.26, "Sr–Fe": 3.32, "Sr–Ta": 3.33, "La–Ta": 3.36, "Sr–La": 3.92, "Sr–Sr": 3.93, "Fe–Ta": 3.95}, "lowest_mixture_of_other_formulas": [{"formula": "Sr2FeTaO6", "space_group": "P2_1/c", "share_of_atoms": 0.75, "formation_energy_eV_per_atom": -3.023, "structure_is_from": "the Materials Project"}, {"formula": "LaTaO4", "space_group": "P2_1/c", "share_of_atoms": 0.1, "formation_energy_eV_per_atom": -3.62, "structure_is_from": "the Materials Project"}, {"formula": "La3TaO7", "space_group": "Cmcm", "share_of_atoms": 0.092, "formation_energy_eV_per_atom": -3.741, "structure_is_from": "the Materials Project"}, {"formula": "LaFeO3", "space_group": "Pnma", "share_of_atoms": 0.042, "formation_energy_eV_per_atom": -2.848, "structure_is_from": "the Materials Project"}, {"formula": "Fe", "share_of_atoms": 0.017}], "energy_above_that_mixture_meV_per_atom": 5}, "structure": {"cell": {"a": 5.643, "b": 5.644, "c": 8.007, "alpha": 90.42, "beta": 89.85, "gamma": 89.47}, "sites": [["Sr", "1a", 0, 0, 0], ["Sr", "1a", 0.0137, 0.9534, 0.4967], ["Sr", "1a", 0.5029, 0.4524, 0.4963], ["La", "1a", 0.5087, 0.5134, 0.0052], ["Fe", "1a", 0.0069, 0.4782, 0.7491], ["Fe", "1a", 0.5054, 0.9779, 0.2493], ["Ta", "1a", 0.0068, 0.4749, 0.2521], ["Ta", "1a", 0.5039, 0.9794, 0.7462], ["O", "1a", 0.076, 0.4711, 0.9992], ["O", "1a", 0.2079, 0.1919, 0.2724], ["O", "1a", 0.2331, 0.2005, 0.72], ["O", "1a", 0.2822, 0.704, 0.7173], ["O", "1a", 0.2841, 0.6767, 0.2755], ["O", "1a", 0.445, 0.9566, 0.9885], ["O", "1a", 0.5705, 0.9868, 0.5091], ["O", "1a", 0.7229, 0.2527, 0.7885], ["O", "1a", 0.7236, 0.2787, 0.207], ["O", "1a", 0.7716, 0.7463, 0.783], ["O", "1a", 0.7949, 0.7516, 0.2151], ["O", "1a", 0.9488, 0.4806, 0.496]], "relaxed_in": "r²SCAN+U (U = 2.5 eV on Fe)", "before_relaxation": {"source": "a calculated one from the Materials Project", "space_group": "P1", "cell": {"a": 5.693, "b": 5.695, "c": 8.089, "alpha": 90.28, "beta": 90.08, "gamma": 90.05}, "sites": [["Sr", "1a", 0, 0, 0], ["Sr", "1a", 0.0073, 0.9498, 0.4972], ["Sr", "1a", 0.4998, 0.4504, 0.4968], ["La", "1a", 0.5082, 0.5172, 0.0059], ["Fe", "1a", 0.0042, 0.4764, 0.7498], ["Fe", "1a", 0.5027, 0.977, 0.2482], ["Ta", "1a", 0.0047, 0.4724, 0.2517], ["Ta", "1a", 0.5006, 0.9784, 0.7462], ["O", "1a", 0.0778, 0.4688, 0.9989], ["O", "1a", 0.1976, 0.1876, 0.2738], ["O", "1a", 0.227, 0.195, 0.721], ["O", "1a", 0.2822, 0.6988, 0.7161], ["O", "1a", 0.2857, 0.6735, 0.2753], ["O", "1a", 0.4422, 0.9488, 0.9877], ["O", "1a", 0.5667, 0.99, 0.5096], ["O", "1a", 0.7176, 0.2548, 0.7902], ["O", "1a", 0.7175, 0.2765, 0.2038], ["O", "1a", 0.7714, 0.7475, 0.782], ["O", "1a", 0.7965, 0.7481, 0.213], ["O", "1a", 0.9455, 0.4793, 0.4957]]}}, "notes_on_the_results": {"notes": ["Through its 12 O, Sr1 shares faces with 2 Sr, 4 La, 4 Fe and 4 Ta, and corners with 12 Sr. Through its 10 O, Sr2 shares faces with 5 Sr, 2 Fe and 2 Ta, edges with 1 Sr, 2 Fe and 2 Ta, and corners with 4 Sr and 6 La. Through its 12 O, Sr3 shares faces with 3 Sr, 2 La, 4 Fe and 4 Ta, an edge with 1 Sr, and corners with 12 Sr. Through its 12 O, La shares faces with 6 Sr, 4 Fe and 4 Ta, and corners with 6 Sr and 4 La. Through its 6 O, each Fe shares faces with 5 Sr and 2 La, an edge with 1 Sr, and corners with 6 Ta. Through its 6 O, each Ta shares faces with 5 Sr and 2 La, an edge with 1 Sr, and corners with 6 Fe.", "The formation energy is relative to fcc Sr (ferromagnetic in r²SCAN, unlike the real metal; the moments lower that metal by about 8 meV per Sr atom), double hcp La, Fe's fitted energy, bcc Ta and O₂'s fitted energy.", "The lowest calculated mixture of competing phases rests on the fitted energy of Fe, with which that metal's compounds are usually off by 0.1 eV for each of its atoms, and seldom by over 0.3. Alloys and other metal-rich compounds of Fe are left out in r²SCAN+U, and one of them might lower the mixture.", "Occupations of the d shells' natural orbitals, out of 1 for each spin, with U = 2.5 eV on Fe: Fe1, majority 1.00 × 3, 0.99 × 2 and minority 0.24 × 2, 0.11, 0.10, 0.09; Fe2, majority 1.00 × 2, 0.99 × 3 and minority 0.95, 0.13, 0.10, 0.04 × 2.", "The electrons with a U may settle in several states, and this is the lowest that a search found in this cell.", "Whether the band gap is direct is left open, since the calculated cell, of 40 atoms, is nearly 4 copies of a smaller one, whose bands it folds together."]}, "run_times": {"relaxation_and_ground_state": ["The learned potential PET-OMat, first guess at the structure, which DFT may not use (20 atoms): 12 s on 4 vCPUs (AMD EPYC).", "r²SCAN+U single point, 31 runs: from 13 s (20 atoms, 72 k-points, light settings) to 4.5 min (40 atoms, 84 k-points, spin-polarised) on 16 vCPUs (AMD EPYC), summing to 36 min.", "r²SCAN+U search for the lowest filling of the orbitals (20 atoms, 12 k-points, spin-polarised, light settings): 3.5 min on 4 vCPUs (AMD EPYC).", "r²SCAN+U search for the lowest filling of the orbitals (40 atoms, 8 k-points, spin-polarised, light settings): 57 s on 16 vCPUs (AMD EPYC).", "r²SCAN+U relaxation (20 atoms, 72 k-points, spin-polarised, 8 steps): 2.1 min on 16 vCPUs (AMD EPYC).", "r²SCAN+U single point with band energies, 4 runs (40 atoms, spin-polarised): from 94 s (30 k-points, bands at 14 k-points) to 7.6 min (84 k-points, bands at 170 k-points) on 16 vCPUs (AMD EPYC), summing to 16 min.", "r²SCAN+U+SOC single point with band energies (40 atoms, 30 k-points, bands at 14 k-points): 31 min on 16 vCPUs (AMD EPYC).", "Together these used 23 vCPU-hours."]}}